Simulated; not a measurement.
{"formula": "Sr5Ga2", "space_group": "Ibam", "property": "optical response and colour of a metal", "method": {"name": "r²SCAN", "program": "dft", "known_error": "In our tests on 21 metals, its reflectance near 633 nm missed the measured one by 4 percentage points in the median, but by 19 to 28 in copper, TiN and AuAl₂, and in an earlier test by 38 in VN."}, "notes": ["The spectrum is that of independent particles, without local fields or spin–orbit coupling. The free electrons' damping isn't calculated, but taken as 0.1 eV. The transitions between bands are smeared by 0.1 eV, and their lifetimes, which would smooth peaks and dips, are left out.", "A reflectance is a flat surface's at normal incidence, and the colour is that of its mirror reflection in daylight. They and ε are means over polarisations. The film is free-standing and has that mean ε, and the sunlight is AM1.5G. The sphere is far smaller than the wavelength, and a value for a range is a mean over photon energy."], "caution": "Some of these results are doubtful; see the notes after them.", "structure": {"cell": {"a": 8.053, "b": 16.908, "c": 7.634}, "sites": [["Sr", "4a", 0, 0, 0.25], ["Sr", "8g", 0, 0.2286, 0.25], ["Sr", "8j", 0.138, 0.4169, 0], ["Ga", "8j", 0.246, 0.1203, 0]], "relaxed_in": "r²SCAN", "starting_structure": "a guess, made by putting other elements into another crystal's structure, and relaxing or resizing it with learned potentials"}, "values": {"unscreened_plasma_energy_of_free_electrons_eV": null, "polarisation_of_plasmon_and_onset": "none, as they are those of the mean ε", "lowest_plasmon_eV": null, "interband_onset_eV": null, "reflectance_percent": {"450 nm": 54, "550 nm": 59, "633 nm": 59, "650 nm": 60}, "permittivity_at_633_nm": {"ε1": -6.0, "ε2": 17}, "interband_ε2": {"0.5 eV": 30, "0.75 eV": 33, "1 eV": 28, "1.25 eV": 24, "1.5 eV": 27, "2 eV": 16, "3 eV": 6.7, "5 eV": 2.4}, "plasmonic_quality_−ε1/ε2_at_633_nm": 0.36, "colour_CIELAB": {"L*": 81, "a*": -3, "b*": 4, "C*": 5}, "sunlight_absorbed_by_an_opaque_piece_percent": 44, "daylight_through_a_10_nm_film_percent": 31, "width_of_hyperbolic_range_eV": 0.0, "absorption_of_a_small_sphere_in_water_um2_per_um3": {"400 to 700 nm": 26, "700 to 1350 nm": 5.1}, "mean_interband_ε2_from_800_to_2500_nm": 29}, "ground_state": {"method": "r²SCAN", "program": "dft", "energy_above_hull_meV_per_atom": 40, "magnetic_order": "none"}, "notes_on_the_results": {"notes": ["In this method it is a semimetal, whose few free carriers depend on how the Fermi level is smeared. Their plasma energy comes out about 0.7 eV (0.7 along a, 0.5 along b and 0.9 along c), which is too rough to count as a value, and the plasmon gets none either.", "Up to 8 eV, the mean ε₂ of the transitions between bands has a local peak of 33 at 0.8 eV. It is already over 1 at 0.3 eV, the lowest energy that is looked at, so no onset is given.", "At 633 nm, by axis, ε is −8.5 + 20i along a, −9.8 + 14i along b and 0.46 + 16i along c. Depending on the polarisation, it reflects 63% along a, 65% along b and 50% along c, a contrast of 16 points by the unrounded values.", "Between 0.5 and 5 eV, a small sphere of it in water absorbs with its most prominent peak at 4.88 eV, where its cross-section for each volume is 119 μm² per μm³ and ε is −1.7 + 2.9i for the polarisation that absorbs most. The sphere's plasmon needs ε₁ near −3.5 and a small ε₂.", "From 1.46 eV to 2.16 eV, ε₁ is negative for one polarisation and positive for another, and that is the widest of several such stretches. But to count as hyperbolic it has to be larger in size than ε₂ in both, and no such range is 0.05 eV wide. Within that stretch it comes nearest at 1.62 eV, where ε is 1.6 + 30i along a, −10 + 29i along b and 5.7 + 16i along c.", "The remaining notes are on the crystal's structure and ground state.", "Another structure of this formula, one from Alexandria in space group C2/c, lies 28 meV per atom below the crystal.", "The ground state's bands, in r²SCAN, touch or overlap only slightly, and that functional can close a real gap."]}, "run_times": {"this_property": ["r²SCAN single point with independent-particle optics (14 atoms, 128 k-points, 264 bands, k·p interpolation between the k-points): 5.0 min on 4 vCPUs (Intel Xeon)."]}}